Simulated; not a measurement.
{"formula": "C32H22F2N6NiS4", "space_group": "P-1", "property": "spin–orbit splittings at the band edges", "method": {"name": "r²SCAN with spin–orbit coupling", "program": "dft", "known_error": "In our tests on 11 semiconductors with no atom heavier than tellurium, r²SCAN's split-off energies were typically 5% under the measured ones (in Carrier and Wei, arXiv:cond-mat/0403409), while its gaps are usually too narrow, and its spin splittings have had only one test against measurement (Sakano et al., arXiv:1205.3005)."}, "notes": ["The bands, and so the gap, were made self-consistent with spin–orbit coupling, with no atom moved.", "The crystal has an inversion, which with time reversal keeps every level twofold, so no band's spins are split.", "Coordinates of k are in the reciprocal axes of the conventional cell."], "caution": "The crystal's structure or ground state is in some doubt; see the notes after the results.", "values": {"r²SCAN_gap_without_the_coupling_eV": 1.39, "r²SCAN_gap_with_the_coupling_eV": 1.38, "valence_top_at": "zone-boundary point k = (0.5, 0.5, 0.5)", "conduction_bottom_at": "near k = (0.13, 0.08, −0.29)", "valence_split_off_energy_eV": 0.16, "valence_spin_splitting_meV": 0, "valence_spin_splitting_coefficient_α_eV_Å": 0, "conduction_spin_splitting_meV": 0, "conduction_spin_splitting_coefficient_α_eV_Å": 0}, "structure": {"cell": {"a": 6.839, "b": 8.848, "c": 13.006, "alpha": 72.15, "beta": 76.33, "gamma": 84.18}, "sites": [["Ni", "1a", 0, 0, 0], ["C", "2i", 0.0133, 0.7332, 0.4405], ["C", "2i", 0.0363, 0.4268, 0.7053], ["C", "2i", 0.1462, 0.6411, 0.2807], ["C", "2i", 0.1697, 0.335, 0.5438], ["C", "2i", 0.1894, 0.4147, 0.6171], ["C", "2i", 0.1723, 0.7211, 0.3532], ["C", "2i", 0.1875, 0.8283, 0.8654], ["C", "2i", 0.2288, 0.2356, 0.2696], ["C", "2i", 0.2655, 0.7364, 0.7933], ["C", "2i", 0.2594, 0.2823, 0.1548], ["C", "2i", 0.2699, 0.0805, 0.3253], ["C", "2i", 0.2857, 0.8057, 0.6787], ["C", "2i", 0.3299, 0.577, 0.8321], ["C", "2i", 0.33, 0.1707, 0.0983], ["C", "2i", 0.3669, 0.0163, 0.1577], ["C", "2i", 0.3652, 0.8048, 0.3308], ["N", "2i", 0.2978, 0.8663, 0.5846], ["N", "2i", 0.3385, 0.9746, 0.2686], ["N", "2i", 0.3863, 0.4459, 0.8622], ["H", "2i", 0.0347, 0.7954, 0.4969], ["H", "2i", 0.0611, 0.4863, 0.7622], ["H", "2i", 0.1753, 0.3192, 0.3164], ["H", "2i", 0.2305, 0.4044, 0.109], ["H", "2i", 0.2695, 0.6316, 0.2127], ["H", "2i", 0.2956, 0.3281, 0.4766], ["H", "2i", 0.255, 0.0358, 0.4141], ["H", "2i", 0.354, 0.2043, 0.0092], ["H", "2i", 0.4079, 0.8034, 0.4067], ["H", "2i", 0.4185, 0.922, 0.12], ["H", "2i", 0.488, 0.755, 0.2795], ["S", "2i", 0.1275, 0.0272, 0.8243], ["S", "2i", 0.1294, 0.7601, 0.0067], ["F", "2i", 0.365, 0.4838, 0.602]], "relaxed_in": "r²SCAN+rVV10", "starting_structure": "a measured one from the Crystallography Open Database"}, "ground_state": {"method": "r²SCAN+rVV10", "program": "dft", "energy_above_hull_meV_per_atom": 310, "magnetic_order": "none"}, "notes_on_the_results": {"notes": ["Without the coupling, the valence edge at the zone-boundary point k = (0.5, 0.5, 0.5) has three levels within 234 meV. With it, the second pair of levels there lies 188 meV lower than the first, and the third 317 meV lower. That fits one threefold level which the crystal field has split, with a split-off energy of 162 meV, though the levels' orbitals weren't examined.", "Without the coupling, the conduction edge isn't a threefold level that lies clear of the other bands, so it gets no split-off energy.", "The remaining notes are on the crystal's structure and ground state.", "Its volume ends 6% smaller than in the measured structure from which it began. The calculation leaves out thermal and zero-point expansion.", "In our tests on crystals of molecules, so narrow a gap in r²SCAN+rVV10 was typically 40 to 50% narrower than HSE06's."]}, "run_times": {"this_property": ["r²SCAN single point, 2 runs (67 atoms): 12 s (18 k-points) and 29 s (72 k-points) on 16 vCPUs (AMD EPYC).", "r²SCAN single point with band energies, 2 runs (67 atoms, 18 k-points): 26 s (bands at 47 k-points) and 48 s (bands at 87 k-points) on 16 vCPUs (AMD EPYC).", "r²SCAN+SOC single point with band energies (67 atoms, 18 k-points, with a search for the band edges over many further k-points): 30 s on 16 vCPUs (AMD EPYC).", "Together these used 39 vCPU-minutes."]}}